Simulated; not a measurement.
{"formula": "CaMo0.25Mn0.75O3", "space_group": "Pnma", "property": "random alloy", "of": {"alloy": "CaMo1-xMnxO3", "x": 0.75}, "method": {"name": "r²SCAN+U (U = 1.7 eV on Mn and 2.7 eV on Mo) on a special quasirandom cell of 80 atoms, at 0 K and without the entropy of mixing; the gap is HSE06's without spin–orbit coupling, from that cell's highest filled level to its lowest empty one", "program": "The DFT code, and icet 4.0 for the arrangement", "known_error": "In our tests on 44 magnetic insulators of 3d metals, HSE06 missed the measured gap, mostly an edge of absorption, by 0.7 eV on average, and was usually too wide."}, "notes": ["The gap is that of one small arrangement, whose outermost levels may lie on a few atoms, so it can differ in a larger cell.", "In our tests two codes' mixing energies differed by up to 1.3 meV per atom, which here would be 0.03 eV in the interaction parameter.", "r²SCAN+U can choose the wrong magnetic order for an end member, or give one to a crystal that really has none.", "The cell holds only 4 Mo atoms, so it is a rough stand-in for a random alloy.", "The distances are means over each shared site's 6 nearest atoms.", "The formation energy is relative to fcc Ca, Mn's fitted energy, Mo's fitted energy and O₂'s fitted energy."], "values": {"band_gap_eV": 1.87, "mixing_energy_meV_per_atom": -26.1, "interaction_parameter_eV_per_shared_site": -0.696, "formation_energy_eV_per_atom": -2.591, "net_spin_moment_μB_per_atom": null, "mean_sizes_of_spin_moments_in_atomic_spheres_μB": {"Mn": 2.93}, "density_g_per_cm3": 4.57, "volume_Å3_per_atom": 11.14, "volume_above_vegards_law_percent": 4.0, "mean_nearest_neighbour_distances_Å": {"Mo–O": 1.92, "Mn–O": 1.98}}, "structure": {"cell": {"a": 5.435, "b": 7.686, "c": 5.333}, "sites": [["Ca", "4c", 0.0436, 0.25, 0.4895], [{"Mo": 0.25, "Mn": 0.75}, "4a", 0, 0, 0], ["O", "4c", 0.4807, 0.25, 0.5795], ["O", "8d", 0.2075, 0.5419, 0.7067]], "relaxed_in": "r²SCAN+U", "starting_structure": "one between the relaxed CaMoO3 and CaMnO3, both begun in the structure of CaMoO3, which is a measured one from the Crystallography Open Database"}, "ground_state": {"method": "r²SCAN+U", "program": "dft", "energy_above_hull_meV_per_atom": 46}, "notes_on_the_results": {"notes": ["Among measured and predicted phases the hull is of CaMn2O4 (Pbcm), Ca2MnO4 (I4_1/acd) and CaMoO4 (I4_1/a), and lies 72 meV per atom below the end members in this structure, from which the mixing energy is taken.", "The cell's spins were started in the antiferromagnetic order that was found for CaMnO3, with its ions' orbitals filled as in the end members. No other start was tried, so a lower state may exist, and a real alloy's spins may be disordered. The mixing energy is taken from each end member's own lowest state, which for CaMoO3 is antiferromagnetic.", "The structure is the supercell's average, in CaMoO3's symmetry, and the atoms lie up to 0.37 Å from its sites. A learned potential took the relaxation's first steps, and DFT finished it.", "The cell's net moment of 0.03 μB per atom doesn't count as a value, since it may depend on this one arrangement, and on how its spins were started."]}, "run_times": {"this_property": ["r²SCAN+U single point, 17 runs (20 atoms): from 10 s (24 k-points, spin-polarised, light settings) to 81 s (192 k-points, spin-polarised) on 4 vCPUs, summing to 8.2 min.", "r²SCAN+U single point, 17 runs (spin-polarised): from 10 s (20 atoms, 90 k-points, light settings) to 39 s (40 atoms, 48 k-points, light settings) on 16 vCPUs (AMD EPYC), summing to 6.4 min.", "r²SCAN+U search for the lowest filling of the orbitals, 2 runs (20 atoms, 18 k-points, spin-polarised, light settings): 15 s to 10 min each on 4 vCPUs (AMD EPYC 9R45).", "r²SCAN+U relaxation, 2 runs (20 atoms, spin-polarised): 47 s (72 k-points, 9 steps) and 92 s (36 k-points, 15 steps) on 4 vCPUs.", "r²SCAN+U relaxation (20 atoms, 90 k-points, spin-polarised, 12 steps): 80 s on 16 vCPUs (AMD EPYC).", "r²SCAN+U relaxation (20 atoms, 90 k-points, spin-polarised, 7 steps): 5 s on one H100 GPU.", "r²SCAN+U single point with band energies, 4 runs (20 atoms, 180 k-points, spin-polarised): from 44 s (bands at 8 k-points) to 3.4 min (bands at 92 k-points) on 4 vCPUs, summing to 6.3 min.", "r²SCAN+U single point with band energies (20 atoms, 180 k-points, bands at 27 k-points, spin-polarised): 46 s on 16 vCPUs (Intel Xeon).", "r²SCAN+U single point with band energies (20 atoms, 180 k-points, bands at 15 k-points, spin-polarised): 3 s on one H100 GPU.", "The learned potential PET-OMat, first guess at the structure, which DFT may not use (20 atoms): 10 s on 4 vCPUs (AMD EPYC).", "r²SCAN+U single point, 6 runs (20 atoms): from 15 s (96 k-points, light settings) to 23 s (96 k-points, spin-polarised, light settings) on 4 vCPUs, summing to 2.0 min.", "r²SCAN+U single point, 22 runs (spin-polarised): from 7 s (20 atoms, 96 k-points, light settings) to 12 min (80 atoms, 48 k-points) on 16 vCPUs, summing to 18 min.", "r²SCAN+U relaxation, 4 runs (spin-polarised): from 13 s (20 atoms, 54 k-points, 5 steps) to 5.7 min (80 atoms, 3×3×3 k-mesh, 7 steps) on 16 vCPUs (AMD EPYC), summing to 6.6 min.", "r²SCAN+U single point with band energies, 7 runs (spin-polarised): from 14 s (20 atoms, 192 k-points, bands at 44 k-points) to 17 min (80 atoms, 48 k-points, bands at 122 k-points) on 16 vCPUs, summing to 28 min.", "The learned potential PET-OMat, relaxations of the shaken end members, with the choice of their supercell (80 atoms): 35 s on 4 vCPUs (AMD EPYC).", "icet and the learned potential PET-OMat, search for a special quasirandom structure, and its relaxation to start DFT from (80 atoms): 85 s on 4 vCPUs (AMD EPYC).", "r²SCAN+U relaxation, unconverged (80 atoms, 3×3×3 k-mesh, spin-polarised, 6 steps): 7.7 min on 16 vCPUs (AMD EPYC).", "HSE06 single point with band energies (80 atoms, 8 k-points, bands at 2 k-points, spin-polarised): 3.9 min on 32 vCPUs (AMD EPYC).", "Together these used 23 vCPU-hours and 9 s of an H100.", "Its runs, timed or not, include those on its pure end members."]}}